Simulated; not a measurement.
{"formula": "Y2IrPd3Ge4", "space_group": "P4mm", "property": "Mössbauer parameters", "of": {"nucleus": "193Ir"}, "method": {"name": "r²SCAN", "program": "dft", "known_error": "These runs use's own PAW data, which differ from the ground state's."}, "notes": ["Spin–orbit coupling is left out, which can move the gradients at and beside Ir. In our tests it moved some heavy elements' by next to nothing, and Bi's in Bi₂Se₃ by over half."], "values": {"sites": {"Ir": {"isomer_shift_mm_per_s": 0.53, "quadrupole_splitting_mm_per_s": 0.3, "Vzz_1e21_V_per_m2": 1.97, "asymmetry": 0, "Vzz_axis": "along c (towards a neighbouring Ge)"}}}, "structure": {"cell": {"a": 4.253, "c": 10.063}, "sites": [["Y", "1a", 0, 0, 0], ["Y", "1b", 0.5, 0.5, 0.5111], ["Ir", "1a", 0, 0, 0.6327], ["Pd", "1b", 0.5, 0.5, 0.8846], ["Pd", "2c", 0.5, 0, 0.2579], ["Ge", "1a", 0, 0, 0.3944], ["Ge", "1b", 0.5, 0.5, 0.1255], ["Ge", "2c", 0.5, 0, 0.7556]], "relaxed_in": "r²SCAN", "starting_structure": "a guess, made by putting other elements into another crystal's structure, and relaxing or resizing it with learned potentials"}, "ground_state": {"method": "r²SCAN", "program": "dft", "energy_above_hull_meV_per_atom": 29, "magnetic_order": "none"}, "notes_on_the_results": {"notes": ["The parameters are for atoms at rest. Velocities are for the γ ray of 73 keV. The splitting has the sign of eQVzz, for the ground level's tabulated quadrupole moment Q of +751 mb (Stone, IAEA, INDC(NDS)-0833, 2021).", "At Ir, a coarser mesh of k-points changes the quadrupole splitting by 0.06 mm/s.", "By Löwdin's projections in the DFT code, Ir's d orbitals hold 8.14 electrons, and dxy + dx²−y² − (dxz + dyz)/2 − dz² is −0.05, with z along the axis of Vzz. These counts move charge from anions to cations, so they compare only between sites with like neighbours, and to about 0.03 electron. A positive imbalance makes Vzz more positive, but uneven p orbitals, which aren't counted, often outweigh it.", "The isomer shift is against Ir metal, from the density at the nucleus by a straight line that is fitted to the measured shifts of 7 sites. So few sites make the known error itself unsure, and five of them are complex ions, which we calculated in salts of our own choice."]}, "run_times": {"this_property": ["r²SCAN single point with electric field gradients (10 atoms, 2,250 k-points): 76 s on 4 vCPUs (Intel Xeon).", "r²SCAN single point with electric field gradients on a coarser k-mesh as a check (10 atoms, 1,024 k-points): 76 s on 4 vCPUs (Intel Xeon).", "r²SCAN single point (10 atoms, 486 k-points): 46 s on 4 vCPUs (AMD EPYC).", "Together these used 13 vCPU-minutes."]}}